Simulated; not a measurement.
{"formula": "Pd7Pt4Cu", "space_group": "P-3m1", "property": "relaxed structure and formation energy", "method": {"name": "r²SCAN", "program": "dft", "known_error": "On alloys and other crystals with few anions or none in our tests, it missed measured formation enthalpies by 0.05 eV per atom and volumes by 1.5% on average. Its competing phases and elements may have used any of our builds. Put on one zero, their energies agreed within 0.13 meV per atom in nine of ten, but about one magnetic run in fifty ended in another state."}, "notes": ["A learned potential took the relaxation's first steps, and DFT finished it. No distortion of lower symmetry was looked for, except any that an order of spins or orbitals brings, so the crystal may be unstable against one.", "The values with spin–orbit coupling rest on a further run, with no atom moved and the spins started along c. All the others leave it out.", "The hull is built from a list of measured and predicted phases of these elements, in the same method. Most of those were relaxed by a learned potential and then loosely by DFT, which in a few left the potential's cell as it was.", "In our tests the cohesive energies of 22 transition metals missed by 0.4 eV per atom on average, and a compound carries its elements' errors in proportion.", "The states at the Fermi level are averaged over about 0.1 eV.", "A label such as Pd1 counts that element's sites, in the structure's order.", "The formation energy is relative to fcc Pd (ferromagnetic in r²SCAN, unlike the real metal; the moments lower that metal by about 10 meV per Pd atom), fcc Pt and fcc Cu.", "Our list of phases has no other structure of this formula, so none was compared."], "caution": "Some of these results are doubtful; see the notes after them.", "values": {"formation_energy_eV_per_atom": -0.036, "energy_above_hull_meV_per_atom": 23, "cohesive_energy_eV_per_atom": 4.65, "band_gap_eV": 0.0, "states_at_fermi_level_per_eV_per_atom": 1.51, "unenhanced_sommerfeld_coefficient_mJ_per_K2_per_mol_of_atoms": 3.55, "density_g_per_cm3": 14.86, "volume_Å3_per_atom": 14.79, "magnetic_order": "ferromagnetic", "kind_of_order_is_decided_in_this_method": false, "net_moment_μB_per_formula_unit": 2.93, "formation_energy_with_spin_orbit_eV_per_atom": -0.037, "band_gap_with_spin_orbit_eV": 0.0, "states_at_fermi_level_with_spin_orbit_per_eV_per_atom": 1.48, "dimensions_of_bonding": 3, "is_polar": false, "nearest_neighbours_Å": {"Pd–Cu": 2.6, "Pd–Pd": 2.75, "Pt–Pt": 2.75}, "neighbours": {"Pd1": "6 Pd at 2.75 Å and 6 Pt at 2.79 Å [cuboctahedron]", "Pd2 and Pd3": "9 Pd at 2.75 to 2.76 Å and 3 Pt at 2.79 to 2.80 Å [cuboctahedron]", "Pd4": "3 Cu at 2.60 Å, 6 Pd at 2.75 Å and 3 Pt at 2.81 Å [cuboctahedron]", "Pt1 and Pt2": "6 Pt at 2.75 Å and 6 Pd at 2.79 to 2.81 Å [cuboctahedron]", "Cu": "6 Pd at 2.60 Å and 6 Cu at 2.75 Å [cuboctahedron]"}, "lowest_mixture_of_other_formulas": [{"formula": "Pd5Pt2Cu", "space_group": "Immm", "share_of_atoms": 0.533, "formation_energy_eV_per_atom": -0.067, "structure_is_by_analogy": true}, {"formula": "Pd5Pt3", "space_group": "R-3m", "share_of_atoms": 0.4, "formation_energy_eV_per_atom": -0.035, "structure_is_from": "Alexandria"}, {"formula": "Pt3Cu", "space_group": "Cmmm", "share_of_atoms": 0.067, "formation_energy_eV_per_atom": -0.141, "structure_is_from": "Alexandria"}], "energy_above_that_mixture_meV_per_atom": 23}, "structure": {"cell": {"a": 2.753, "c": 27.053}, "sites": [["Pd", "1a", 0, 0, 0], ["Pd", "2c", 0, 0, 0.2531], ["Pd", "2d", "1/3", "2/3", 0.1696], ["Pd", "2d", "1/3", "2/3", 0.4239], ["Pt", "2d", "1/3", "2/3", 0.6618], ["Pt", "2d", "1/3", "2/3", 0.9153], ["Cu", "1b", 0, 0, 0.5]], "relaxed_in": "r²SCAN", "before_relaxation": {"source": "a calculated one from the Alexandria database", "space_group": "P-3m1", "cell": {"a": 2.779, "c": 27.361}, "sites": [["Pd", "1a", 0, 0, 0], ["Pd", "2c", 0, 0, 0.2527], ["Pd", "2d", "1/3", "2/3", 0.1691], ["Pd", "2d", "1/3", "2/3", 0.4232], ["Pt", "2d", "1/3", "2/3", 0.6623], ["Pt", "2d", "1/3", "2/3", 0.9155], ["Cu", "1b", 0, 0, 0.5]]}}, "notes_on_the_results": {"notes": ["The magnetic order is undecided, since the lowest states are too close to rank with confidence. DFT often gives a metal weak moments that the real one lacks, so this one's may not be real.", "Spin–orbit coupling takes its largest spin moment from 0.33 to 0.21 μB."]}, "run_times": {"relaxation_and_ground_state": ["The learned potential PET-MAD, first guess at the structure, which DFT may not use (12 atoms): 11 s on 4 vCPUs (AMD EPYC).", "r²SCAN single point, 2 runs (12 atoms): 9 s (64 k-points, spin-polarised) and 13 s (392 k-points, light settings) on 4 vCPUs (AMD EPYC).", "r²SCAN single point, 13 runs (spin-polarised): from 7 s (12 atoms, 392 k-points, light settings) to 52 s (24 atoms, 324 k-points) on 16 vCPUs, summing to 3.5 min.", "r²SCAN relaxation, 2 runs (12 atoms, 225 k-points, spin-polarised, 4 steps): 11 to 12 s each on 16 vCPUs (AMD EPYC).", "r²SCAN single point, 3 runs (24 atoms, 196 k-points, spin-polarised, light settings): 84 s to 3.5 min each on 16 vCPUs (AMD EPYC), summing to 7.2 min.", "r²SCAN single point with band energies (12 atoms, 648 k-points, bands at 122 k-points, spin-polarised): 29 s on 16 vCPUs (AMD EPYC).", "r²SCAN single point with density of states (12 atoms, 144 k-points, 1,152-point k-mesh for the density of states, spin-polarised): 16 s on 16 vCPUs (AMD EPYC).", "r²SCAN+SOC single point with density of states (12 atoms, 144 k-points, 1,152-point k-mesh for the density of states): 50 s on 16 vCPUs (AMD EPYC).", "Together these used 3.4 vCPU-hours."]}}